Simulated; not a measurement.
{"formula": "Zr2Al4C5", "space_group": "R-3m", "property": "vacancy", "of": {"defect": "C vacancy", "site": ["C", "6c", 0, 0, 0.1363], "charge": 0}, "method": {"name": "r²SCAN supercell, relaxed in a fixed cell", "program": "dft", "known_error": "In 25 pure metals the vacancy's energy was 0.3 eV from the measured one on average and up to 1.1 eV off; no alloy or metallic compound was checked, and of magnetic compounds only two oxides, whose O vacancies were 0.3 and 0.9 eV too high."}, "notes": ["It is in a supercell of 99 atoms that repeats every 10.0 Å.", "An element's sites are numbered in the order in which the structure lists them.", "The remaining notes are on the crystal's structure and ground state.", "A measured crystal that otherwise matches it is reported with a distortion to a lower symmetry, which the calculated one lacks."], "caution": "Some of these results are doubtful; see the notes after them.", "values": {"formation_energy_with_its_atom_put_in_its_element_eV": 0.09, "the_same_with_no_atom_moved_eV": 0.87, "element_as": "graphite (space group P6_3/mmc)", "change_of_net_moment_muB": 0.0}, "structure": {"cell": {"a": 3.343, "c": 41.014}, "sites": [["Zr", "6c", 0, 0, 0.3665], ["Al", "6c", 0, 0, 0.0891], ["Al", "6c", 0, 0, 0.1891], ["C", "3a", 0, 0, 0], ["C", "6c", 0, 0, 0.1363], ["C", "6c", 0, 0, 0.2662]], "relaxed_in": "r²SCAN", "starting_structure": "a measured one from the Crystallography Open Database"}, "ground_state": {"method": "r²SCAN", "program": "dft", "energy_above_hull_meV_per_atom": 29, "magnetic_order": "none"}, "notes_on_the_results": {"notes": ["Of the sites that DFT relaxed, the cheapest is C2.", "Relaxing moves the nearest atoms: 5 Al by 0.02 to 0.40 Å outwards. The only distance that shortens by 0.4 Å or more, to under 3.6 Å, is Al–C, from 3.16 to 2.63 Å.", "A learned potential (PET-OMat) gave DFT its first guesses, and found no other low minimum by pushing the atoms around this vacancy. From the undistorted crystal, DFT reached the same energy. Also relaxed: C3, 0.85 eV higher (its largest move is Al's 0.18 Å); C1, 1.20 eV higher (its largest move is Zr's 0.12 Å). That comparison is only on the relaxation's coarser k-points.", "The crystal lies above a mixture that has elemental C, so C's chemical potential in it may be above the element's, which would raise the energy by as much.", "The remaining notes are on the crystal's structure and ground state.", "The crystal's relaxation began in space group R3m with 11 atoms in the primitive cell, and ended within 0.03 Å of the higher symmetry of space group R-3m."]}, "run_times": {"this_property": ["The learned potential PET-OMat, relaxations of a supercell with a vacancy (98 atoms, 3 defect positions): 82 s on 16 vCPUs (AMD EPYC).", "r²SCAN relaxation in a fixed cell, 5 runs (18 k-points): from 35 s (98 atoms, 4 steps) to 63 s (98 atoms, 6 steps) on 16 vCPUs (AMD EPYC), summing to 4.0 min.", "r²SCAN single point, 13 runs: from 31 s (98 atoms, 18 k-points) to 3.6 min (98 atoms, 144 k-points) on 16 vCPUs, summing to 16 min.", "r²SCAN single point (11 atoms, 162 k-points): 10 s on 4 vCPUs (AMD EPYC).", "Together these used 5.7 vCPU-hours.", "Its runs, timed or not, include those on the perfect crystal, but not any shared ones behind its element's energy."]}}